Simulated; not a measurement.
{"formula": "Cd4ZnSe5", "space_group": "R3m", "property": "self-trapping of a carrier as a small polaron", "of": {"carrier": "electron"}, "method": {"name": "r²SCAN+rVV10 supercell at one k-point, searched from several distortions in PBEsol, with the carrier's self-interaction avoided by taking its energy from an orbital of the distorted, neutral cell and its forces from a run with a twentieth of it", "program": "VASP 6.6.1, with our DFT code for the permittivities", "known_error": "In 34 cases in oxides and halides, of which only three were free holes, it agreed with measurement on whether a carrier traps itself."}, "notes": ["A starting distortion around a single atom was calculated for Cd and Zn, and for no other element. A lower state may have been missed, since the starting structures covered three of the four sites of Cd.", "Only a few of the crystal's bonds and sites were distorted, so a trap elsewhere isn't ruled out."], "caution": "The crystal's structure or ground state is in some doubt; see the notes after the results.", "values": {"trapping_energy_eV": 0.0}, "structure": {"cell": {"a": 4.24, "c": 52.336}, "sites": [["Cd", "3a", 0, 0, 0], ["Cd", "3a", 0, 0, 0.1965], ["Cd", "3a", 0, 0, 0.4018], ["Cd", "3a", 0, 0, 0.5983], ["Zn", "3a", 0, 0, 0.7986], ["Se", "3a", 0, 0, 0.0503], ["Se", "3a", 0, 0, 0.2468], ["Se", "3a", 0, 0, 0.4523], ["Se", "3a", 0, 0, 0.6485], ["Se", "3a", 0, 0, 0.8452]], "relaxed_in": "r²SCAN+rVV10", "starting_structure": "a calculated one from the Alexandria database"}, "ground_state": {"method": "r²SCAN+rVV10", "program": "our DFT code", "energy_above_hull_meV_per_atom": 18, "magnetic_order": "none"}, "notes_on_the_results": {"notes": ["The supercell has 70 atoms, and its images lie 11.2 Å apart. In that cell, at one mean-value k-point, away from Γ, VASP relaxed five starting distortions with PBEsol, in which none bound the electron, and then the likeliest of them with r²SCAN+rVV10. In r²SCAN+rVV10, at that k-point, the undistorted cell's lowest empty orbital is 55% on Se, 24% on Cd and 21% on Zn, counting only what lies within spheres about the atoms, which would miss much of it if it is s-like.", "No self-trapped electron was found. From the likeliest starting structure it spread too far to count as localised in both functionals, even when the forces that it exerts on the atoms were artificially increased. So the trapping energy is given as 0. A large polaron, wider than the cell, isn't ruled out.", "The remaining notes are on the crystal's structure and ground state.", "At its size, the gap in r²SCAN+rVV10 is typically 20 to 40% too narrow, by our tests, and can be under half the real one."]}, "run_times": {"this_property": ["Our DFT code, r²SCAN single point, 2 runs (10 atoms): 15 s (49 k-points) and 31 s (169 k-points) on 4 vCPUs (AMD EPYC).", "Our DFT code, r²SCAN single point with band energies, 2 runs (10 atoms, 49 k-points): 15 s (bands at 3 k-points) and 25 s (bands at 28 k-points) on 4 vCPUs (AMD EPYC).", "Our DFT code, r²SCAN DFPT Γ-point phonons, permittivity and Born charges with their ground state (10 atoms, 100 k-points, 200-point k-mesh for the density and further k-points of its own for the field's response): 6.9 min on 4 vCPUs (Intel Xeon Platinum 8488C).", "pydefect, finite-size charge corrections: 3 s on 4 vCPUs (AMD EPYC)."]}}